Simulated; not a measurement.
{"material": "amorphous Hf₀.₉Al₀.₁O₁.₁₉N₀.₅₁ on GaP", "family": "amorphous insulators on silicon, germanium and other cubic channels", "design": {"channel": "GaP", "host": "Hf", "guest": "Al", "share": 0.1, "nitrogen": 0.3}, "what": "band alignment of amorphous Hf₀.₉Al₀.₁O₁.₁₉N₀.₅₁ and GaP(001), as the mean of 10 stacks", "method": "A stack is periodic, with two abrupt interfaces on GaP(001), and has no native oxide, interlayer, hydrogen or fixed charge. Both of the channel's faces end in Ga. The insulator has just enough extra anions to take the electrons of the faces' cut bonds. The insulator was melted and quenched between the faces by the learned potential PET-MAD, with every mass set to 25 u, under restraints that keep the channel whole, its back bonds free of anions, the anions apart and the film unpolarised. Then r²SCAN relaxed it for up to about eight steps at one k-point, with the channel's inner planes held, and lined up the two sides by the potentials at their atoms. The insulator's edges are medians over 6 cells of the glass alone, which PET-MAD quenched and r²SCAN relaxed. They are from PBE0 with 1/ε∞ of exact exchange, in one snapshot of PET-MAD's zero-point and 300 K vibrations. The channel's edges are HSE06's at r²SCAN's lattice, with the valence edge raised as spin–orbit coupling raises r²SCAN's. The code is our DFT code, but for the channel's lattice and spin–orbit shift and the glass's ε∞, which are VASP's. The optical permittivity is from r²SCAN in VASP.", "check_against_measurements": {"summary": "This method failed its check, against internal photoemission from one group on 12 channels and photoemission from seven groups on silicon. Between channels, a change in the insulator's conduction edge over the channel's valence edge was 0.68 eV off (root mean square), where 0.5 was allowed and predicting no change gives 0.70. A change of insulator was 0.69 eV off for electrons, against 0.64, and 0.87 for holes, against 0.92. Without silica, both were about twice as far off as predicting no change. Against internal photoemission, the conduction edges of insulators other than silica lay 0.5 eV too low on silicon, on average, and 0.5 eV too high on germanium. Barriers for holes were 0.7 eV too high on average, and Al₂O₃'s and HfO₂'s on silicon 0.9 to 2.3 eV too high. Nine of the alloy channels weren't compared, SiGe among them. The channel's gap, which the barrier for electrons subtracts, is unchecked, as are the density, the permittivity and the bonds.", "properties": {}}, "caveats": ["The potential feels no long-range field, and it sets where the ions near the interface end up, and so the interface's dipole. Melting eight pairs again in r²SCAN moved their mean barriers by up to 0.7 eV, and the standard errors leave that out.", "A stack has a gap if r²SCAN gives it over 0.3 eV at its one k-point. The others are averaged in, and the mean is unsound if they are the majority.", "By our own rule, a cell is partly crystallised if its cations' strongest Bragg peak is over half a perfect crystal's. Glassy ones have 0.15 to 0.4 of it, and some lie between.", "The hybrid's gaps of these glasses can miss those of real films by about 2 eV either way. Silica's is 9.9 eV against a measured 8.9 (Afanas'ev and Stesmans, 2000)."], "percent_of_stacks_with_a_gap": 100.0, "channel_gap_ev": 2.237, "values": {"electron_barrier_ev": 0.729, "hole_barrier_ev": 1.415, "insulator_gap_ev": 4.381, "density_g_cm3": 9.011, "optical_permittivity": 4.977}, "standard_errors_of_sampling": {"electron_barrier_ev": 0.127, "hole_barrier_ev": 0.138, "insulator_gap_ev": 0.049, "density_g_cm3": 0.06, "optical_permittivity": 0.044}, "standard_deviation_between_stacks_ev": 0.395, "with_the_glass_edges_from": {"r2scan": {"electron_barrier_ev": 0.315, "hole_barrier_ev": 0.834}, "hse06": {"electron_barrier_ev": 0.65, "hole_barrier_ev": 1.343}, "dielectric_dependent_pbe0_at_rest": {"electron_barrier_ev": 0.848, "hole_barrier_ev": 1.491}}, "partly_crystallised_but_counted_with_the_rest": {"stacks": "0 of 10", "cells_of_the_glass": "0 of 6"}, "definitions": "The barrier for holes is the channel's valence edge less the insulator's, and that for electrons is the insulator's conduction edge less the channel's. By our own rule, the glass's valence edge passes over one filled level for every 20 anions, which in oxides usually puts it 0.2 to 0.7 eV under the highest, and with nitrogen can put it further. Its conduction edge passes over up to as many empty levels that are spread over fewer than ten atoms.", "run_times": ["r²SCAN and HSE06 on the channel's crystal in our DFT code (8 atoms): 15 s on 16 vCPUs (AMD EPYC).", "melt, quench and vibrations of the glass with PET-MAD, 6 runs (105 atoms): 884 to 3,028 s each on 4 vCPUs (AMD EPYC, Intel Xeon).", "r²SCAN relaxation of the glass in our DFT code, 6 runs (105 atoms): 165 to 512 s each on 16 vCPUs (AMD EPYC, Intel Xeon).", "levels of the glass in our DFT code, once with HSE06 and twice with dielectric-dependent PBE0, 6 runs (105 atoms): 536 to 952 s each on 16 vCPUs (AMD EPYC, Intel Xeon).", "melt and quench of the insulator on the channel with PET-MAD, 10 runs (225 atoms): 927 to 1,206 s each on 16 vCPUs (AMD EPYC).", "r²SCAN relaxation of the stack in our DFT code, 10 runs (225 atoms): 258 to 734 s each on 16 vCPUs (AMD EPYC, Intel Xeon)."]}